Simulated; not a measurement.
{"formula": "BaLa8CoSi6O26", "space_group": "P1", "property": "magnetic ground state among collinear orders", "method": {"name": "r²SCAN+U (U = 2.3 eV on Co)", "program": "dft", "known_error": "On oxides and halides with a U in our tests, it told rightly whether a magnet has a net moment or is an antiferromagnet in 158 of 184, missed measured ordered moments by 0.3 μB on average, and gave an order to 10 of 11 that really have none. Its competing phases and elements may have used any of our builds. Put on one zero, their energies agreed within 0.13 meV per atom in nine of ten, but about one magnetic run in fifty ended in another state."}, "notes": ["The moments are spins alone, and a site's is that within a sphere whose radius is about 0.4 of its atom's shortest bond.", "The crystal's structure is within 0.1 Å of space group P3.", "In our tests on oxides, the gap in r²SCAN with a U missed measured ones by 0.5 eV on average, and was about as often too wide as too narrow.", "With a U, an order of the d orbitals can distort a crystal far more than it really does."], "caution": "Some of these results are doubtful; see the notes after them.", "structure": {"cell": {"a": 7.164, "b": 9.669, "c": 9.671, "alpha": 60.03, "beta": 89.97, "gamma": 89.98}, "sites": [["Ba", "1a", 0, 0, 0], ["La", "1a", 0.0231, 0.3329, 0.3339], ["La", "1a", 0.2604, 0.4219, 0.8938], ["La", "1a", 0.2604, 0.894, 0.6843], ["La", "1a", 0.2607, 0.6846, 0.4229], ["La", "1a", 0.506, 0.9996, 0.0001], ["La", "1a", 0.7581, 0.4366, 0.6529], ["La", "1a", 0.7578, 0.9102, 0.437], ["La", "1a", 0.7588, 0.6532, 0.9095], ["Co", "1a", 0.5265, 0.3363, 0.3303], ["Si", "1a", 0.2756, 0.0722, 0.3], ["Si", "1a", 0.2762, 0.2994, 0.6275], ["Si", "1a", 0.2758, 0.6277, 0.0726], ["Si", "1a", 0.7442, 0.0463, 0.6822], ["Si", "1a", 0.7439, 0.2714, 0.0461], ["Si", "1a", 0.7449, 0.6824, 0.2717], ["O", "1a", 0.0749, 0.0462, 0.3934], ["O", "1a", 0.0753, 0.3929, 0.5604], ["O", "1a", 0.0754, 0.5597, 0.0469], ["O", "1a", 0.1955, 0.6664, 0.6675], ["O", "1a", 0.2687, 0.0044, 0.1769], ["O", "1a", 0.2691, 0.1765, 0.8183], ["O", "1a", 0.2686, 0.8186, 0.0037], ["O", "1a", 0.3194, 0.2101, 0.5264], ["O", "1a", 0.3191, 0.2623, 0.2106], ["O", "1a", 0.3193, 0.5276, 0.2628], ["O", "1a", 0.4224, 0.4396, 0.6027], ["O", "1a", 0.4216, 0.9562, 0.44], ["O", "1a", 0.4232, 0.6018, 0.9586], ["O", "1a", 0.573, 0.3237, 0.9186], ["O", "1a", 0.5734, 0.9185, 0.7573], ["O", "1a", 0.5736, 0.7572, 0.3241], ["O", "1a", 0.7345, 0.6666, 0.6665], ["O", "1a", 0.7358, 0.0774, 0.1485], ["O", "1a", 0.7359, 0.1481, 0.7745], ["O", "1a", 0.7364, 0.7737, 0.0777], ["O", "1a", 0.7369, 0.3562, 0.1551], ["O", "1a", 0.7377, 0.1552, 0.4888], ["O", "1a", 0.7388, 0.4886, 0.3572], ["O", "1a", 0.9315, 0.3314, 0.9325], ["O", "1a", 0.9323, 0.7368, 0.3311], ["O", "1a", 0.9316, 0.9324, 0.7362]], "relaxed_in": "r²SCAN+U (U = 2.3 eV on Co)", "starting_structure": "a calculated one from the Materials Project"}, "values": {"magnetic_order": "ferromagnetic", "kind_of_order_is_decided_in_this_method": false, "net_moment_μB_per_formula_unit": 3.0, "magnetisation_T": 0.06, "site_moments_μB": {"Co": 2.69}}, "ground_state": {"method": "r²SCAN+U", "program": "dft", "energy_above_hull_meV_per_atom": 9}, "notes_on_the_results": {"notes": ["The crystal's relaxation began in space group P3 with 42 atoms in the primitive cell, and didn't keep that symmetry.", "The magnetic order is undecided, since the lowest states are too close to rank with confidence. One of them has opposed spins and no net moment, and the values are for another. The spins lie 7.2 Å or more apart and hardly couple, so they would be paramagnetic at all but the lowest temperatures.", "This is the lowest state found from nine collinear starts. With the full k-points, and relaxed only where that promised a gain, the best other state, in which the share of Co–Co pairs that are opposed is all at 7.16 Å and half at 9.67 Å, lies within 0.1 meV per Co of it.", "The electrons with a U may settle in several states, and this is the lowest that a search found in this cell. The orbitals with a U have less symmetry than the starting structure, and the atoms were free to follow. A run that starts from free atoms' orbitals, with high parallel spins, ends instead in a metal. That lies 25 meV per atom above the lowest state that a search of the orbitals finds, with both on a starting guess that a learned potential had relaxed and DFT hadn't."]}}